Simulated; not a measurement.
{"material": "amorphous Ta₅₈Ge₂₅Zn₉Al₈ oxide", "nominal_atomic_percent": {"Al": 2.53, "Ge": 7.91, "O": 68.35, "Ta": 18.35, "Zn": 2.85}, "how_its_cells_were_made": "The learned potential PET-MAD-S 1.6 cooled 6 melts of about 101 atoms (starting temperature 4000 to 4300 K) at 87 to 95 K/ps, with its pressure corrected to DFT's, to 45% of their starting temperature, and then to 300 K in a few ps. VASP, in r²SCAN+rVV10 without spin, then relaxed each glass's atoms and volume at 0 K. Springs kept the hot anions from pairing. So fast a quench leaves more disorder than a real glass has, and the composition may really crystallise or unmix.", "cell": "Number 3 of 6. One cell's values scatter about the glass's.", "atoms_in_the_cell": {"Al": 2, "Ge": 8, "O": 67, "Ta": 18, "Zn": 3}, "structure": {"method": "A learned potential's quench, last relaxed in r²SCAN+rVV10 by our DFT code.", "cubic_cell_side_angstrom": 11.114, "positions_angstrom": {"Al": [[9.3, 4.49, 0.73], [4.65, 5.39, 6.7]], "Ge": [[4.89, 10.32, 9.62], [1.69, 3.53, 2.53], [6.41, 3.06, 7.91], [7.57, 8.98, 3.05], [4.07, 9.26, 2.88], [8.83, 10.85, 10.37], [2.42, 6.74, 2.4], [8.98, 2.65, 9.38]], "O": [[8.45, 8.68, 1.58], [0.12, 3.87, 3.13], [5.54, 3.83, 6.64], [3.21, 9.12, 6.94], [5.59, 3.8, 9.31], [2.62, 5.04, 2.38], [10.41, 0.25, 5.33], [0.44, 10.87, 8.62], [1.33, 7.63, 3.37], [7.49, 10.98, 0.35], [4.19, 6.32, 8.12], [0.52, 9.31, 0.67], [2.13, 0.58, 6.73], [3.89, 8.85, 9.75], [9.12, 2.77, 4.67], [8.65, 8.49, 4.43], [7.19, 8.53, 6.67], [5.49, 10.28, 6.22], [6.44, 10.0, 8.93], [11.02, 4.44, 0.22], [0.39, 5.18, 8.53], [2.35, 11.04, 10.55], [4.22, 2.4, 0.19], [5.43, 4.88, 1.09], [10.24, 0.32, 0.09], [1.73, 6.81, 7.01], [5.77, 9.63, 2.6], [5.39, 3.87, 3.74], [8.11, 3.43, 8.05], [4.44, 0.8, 2.37], [3.24, 9.73, 1.41], [2.63, 2.74, 3.77], [8.84, 9.13, 10.02], [8.74, 6.1, 0.36], [7.46, 7.19, 9.25], [10.7, 2.73, 9.2], [10.97, 7.99, 5.76], [3.4, 10.02, 4.3], [6.7, 7.41, 3.49], [2.41, 7.22, 0.73], [1.6, 0.4, 2.13], [7.73, 10.82, 3.16], [6.13, 7.59, 0.56], [6.24, 1.34, 7.83], [3.99, 7.47, 2.94], [10.59, 9.67, 3.1], [5.69, 6.46, 5.82], [1.94, 2.59, 1.07], [8.65, 4.27, 2.35], [10.33, 7.64, 8.37], [6.86, 2.01, 2.07], [9.99, 1.13, 2.63], [8.84, 10.07, 7.56], [4.95, 0.03, 0.08], [8.02, 5.31, 4.75], [3.37, 4.67, 5.74], [4.36, 1.45, 5.52], [8.82, 6.69, 6.74], [2.05, 2.47, 9.13], [10.05, 6.37, 3.29], [7.72, 0.59, 5.67], [2.76, 4.71, 10.32], [8.46, 3.29, 10.89], [10.65, 5.11, 5.68], [3.93, 0.12, 8.42], [1.59, 8.02, 9.42], [8.56, 0.94, 9.12]], "Ta": [[0.92, 3.99, 9.84], [2.95, 7.72, 8.11], [11.02, 10.92, 1.75], [6.33, 0.35, 1.72], [9.66, 4.54, 4.07], [3.16, 0.9, 1.02], [2.03, 0.68, 8.66], [7.37, 6.99, 5.35], [4.48, 4.1, 10.78], [2.12, 8.89, 11.01], [10.98, 6.4, 7.05], [4.12, 3.22, 4.84], [10.63, 7.98, 3.96], [7.02, 10.82, 7.17], [3.7, 10.82, 6.0], [8.51, 8.16, 8.07], [9.08, 0.94, 4.33], [7.86, 7.65, 0.01]], "Zn": [[10.58, 10.75, 7.07], [5.59, 6.56, 2.09], [6.76, 3.87, 2.44]]}}, "density": {"method": "The volume that VASP's r²SCAN+rVV10 gave after the learned potential's quench.", "known_error": "It was 4% from the measured density (root mean square) in 45 oxide glasses and dense films.", "g_per_cm3": 6.24}, "thermal_conductivity": {"method": "Calculated by the harmonic theory of Allen and Feldman, in r²SCAN+rVV10 without spin, by our plane-wave PAW DFT code. That relaxed the cell's atoms again at its volume, to 0.003 eV/Å, and found its force constants by perturbation theory, at 500 eV and Γ. They were interpolated to 4×4×4 wavevectors, with the long-ranged forces of the Born charges. A mode's diffusivity sums its couplings to the others by the heat flux, and we gave that sum's delta function a Gaussian's standard deviation of 1.1 meV, which is four spacings of the lower half of the modes. The modes have Bose–Einstein statistics, and the structure is frozen at every temperature. Anharmonicity, the long free paths of sound waves, any electrons' heat and a film's interfaces are left out.", "known_error": "It usually reads low, and it failed its check on films. For about 55 bulk oxide glasses at room temperature, it gave a median 0.8 of the measured value, and 0.65 to 1.1 for eight in ten. About a quarter of those were measured as diffusivities, which we multiplied by our own heat capacities. For 19 oxide and nitride films the median was 0.8 too, but that range was 0.5 to 1.6, and it predicted the changes between one laboratory's films no better than assuming none. In–Zn and In–Ga–Zn oxides read 0.45 to 0.75, and no oxide of Hf or Zr could be checked. Other temperatures are nearly unchecked, and the cold values can be much lower still, as Si₃N₄'s was at 100 K.", "cautions": ["Some of these results are doubtful; see the notes after them."], "at_300_k_w_per_m_k": 0.626, "along_x_y_and_z_at_300_k_w_per_m_k": [0.6, 0.656, 0.622], "by_temperature_w_per_m_k": {"100 K": 0.361, "150 K": 0.465, "200 K": 0.536, "250 K": 0.587, "300 K": 0.626, "400 K": 0.678, "500 K": 0.71, "600 K": 0.73}, "notes_on_the_results": {"cautions": ["In this cell, some interpolated modes away from Γ are imaginary, and are left out."]}}, "dielectric_response": {"method": "Perturbation theory in r²SCAN+rVV10 by our DFT code, on a shifted 2×2×2 mesh, with the ions' part from the harmonic modes at Γ. One soft mode can dominate that part in a cell.", "known_error": "These weren't themselves checked against measurements. In 356 oxide cells both constants were a median 2% above those of a method in VASP, whose static constant erred by about 25% against measured oxides. That one was 1.6 to 1.8 times too high for five of nine films with much La or Zr, and only 0.4 to 0.6 of the four highest measured constants, those of Nb₂O₅, SrTa₂O₆, LaLuO₃ and a bismuth borate.", "electronic_dielectric_constant": 3.69, "static_dielectric_constant": 12.7, "mean_born_charges_e": {"Al": 3.21, "Ge": 3.73, "O": -2.19, "Ta": 5.74, "Zn": 2.38}}, "run_times": ["r²SCAN+rVV10 relaxation, perturbation theory with a field and Allen–Feldman sums in our DFT code (98 atoms): 616 s on 16 vCPUs (AMD EPYC)."]}